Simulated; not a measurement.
{"formula": "RhIrPd", "space_group": "Pmmn", "property": "band gap", "method": {"name": "HSE06, without phonons or spin–orbit coupling", "program": "dft", "known_error": "In our tests HSE06 closed several narrow gaps, of up to 0.3 eV, and an optical one of 0.75 eV. A zero can also be false where the real crystal has a lower symmetry."}, "values": {"band_gap_eV": 0.0, "band_gap_with_spin_orbit_eV": null}, "structure": {"origin_choice": 2, "cell": {"a": 2.718, "b": 3.84, "c": 8.191}, "sites": [["Rh", "2a", 0.25, 0.25, 0.2433], ["Ir", "2a", 0.25, 0.25, 0.9198], ["Pd", "2a", 0.25, 0.25, 0.5857]], "relaxed_in": "r²SCAN", "starting_structure": "a calculated one from the Alexandria database"}, "ground_state": {"method": "r²SCAN", "program": "dft", "energy_above_hull_meV_per_atom": 52, "band_gap_eV": 0.0, "band_gap_with_spin_orbit_eV": 0.0, "magnetic_order": "none"}, "notes_on_the_results": {"notes": ["HSE06 with spin–orbit coupling wasn't run, since so plain a metal would have no gap with it either."]}, "run_times": {"this_property": ["HSE06 single point with band energies (6 atoms, 216 k-points, bands at 13 k-points): 35 s on 16 vCPUs (Intel Xeon)."]}}